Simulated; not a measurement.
{"formula": "TmAgS2", "space_group": "I4_1md", "property": "band gap under pressure", "method": {"name": "r²SCAN, from cells of slightly less and more volume with the shape and atoms relaxed, at 0 K", "program": "our DFT code", "known_error": "In our tests of r²SCAN on nine mostly stiff crystals without moments, the gap's dE/d ln V was on average 1.0 eV from the measured one and its dE/dP 7 meV per GPa, though a soft crystal's error per GPa can be many times that; none of those tests used our PAW files with 4f in the core."}, "notes": ["With 4f held in the core, the band edges are those of the other electrons, and the real crystal may have a 4f level between them.", "The remaining notes are on the crystal's structure and ground state.", "A real form can lie above another if it is made at high pressure or temperature. DFT can also misrank two forms, as r²SCAN puts rutile above anatase, and hcp Co above bcc.", "Tm is calculated as trivalent, with its 4f electrons held in the core, so their moment and levels are left out. Its PAW file is pslibrary's, regenerated with an added f projector that was set by agreement with VASP.", "Tm's empty 4f level may really lie below the conduction band, and narrow the gap.", "r²SCAN puts Cu's and Ag's filled d levels too high, so such a compound's gap is typically 0.6 to 1.1 eV too narrow, and can close."], "caution": "Some of these results are doubtful; see the notes after them.", "values": {"gap_slope_with_pressure_meV_per_GPa": 9.9, "gap_slope_with_log_volume_eV": -0.69, "least_direct_gap_slope_with_log_volume_eV": null, "hydrostatic_bulk_modulus_GPa": 69.9}, "structure": {"cell": {"a": 5.354, "c": 11.871}, "sites": [["Ag", "4a", 0, 0, 0], ["Tm", "4a", 0, 0, 0.4624], ["S", "4a", 0, 0, 0.233], ["S", "4a", 0, 0, 0.6876]], "relaxed_in": "r²SCAN", "starting_structure": "a calculated one from the Materials Project"}, "ground_state": {"method": "r²SCAN", "program": "our DFT code", "energy_above_hull_meV_per_atom": 18, "band_gap_eV": 1.32, "magnetic_order_without_4f_moments": "none"}, "notes_on_the_results": {"notes": ["With 2% less and more volume (steps of 0.02 in ln V), and the shape and atoms relaxed, the pressure changes by +1.46 and −1.34 GPa, which is a bulk modulus of 69.9 GPa. Each 1% of volume changes a by 0.19% and c by 0.62%.", "The r²SCAN gap changes by +12 meV when squeezed and by −16 meV when stretched, so dE/d ln V is −0.69 eV and dE/dP is 9.9 meV per GPa.", "The least direct gap changes by +96 meV when squeezed and by −77 meV when stretched. Those make no single slope. The squeezed side alone gives a dE/d ln V of −4.82 eV and the stretched side −3.84, and neither counts as a result.", "Its elastic constants didn't settle whether the structure is mechanically stable, and these results are for it with its symmetry kept.", "A slope of under 1 eV in the volume is within the method's error, so even its sign is unsure.", "The remaining notes are on the crystal's structure and ground state.", "The crystal lies 18 meV per atom above another structure of this formula, one built by analogy in space group Pnma."]}, "run_times": {"this_property": ["Our DFT code, r²SCAN relaxation in a fixed cell, 5 runs (8 atoms, 245 k-points): from 12 s (1 step) to 27 s (4 steps) on 4 vCPUs (AMD EPYC), summing to 1.7 min.", "Our DFT code, r²SCAN single point with band energies, 3 runs (8 atoms, 75 k-points, bands at 41 k-points): 12 to 15 s each on 4 vCPUs (AMD EPYC), summing to 39 s.", "Together these used 9.5 vCPU-minutes."]}}